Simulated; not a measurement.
{"formula": "Cs2FeGaS4", "space_group": "C2", "property": "band gap", "method": {"name": "HSE06, without phonons or spin–orbit coupling", "program": "dft", "known_error": "In our tests on 44 magnetic insulators of 3d metals, HSE06 missed the measured gap, mostly an edge of absorption, by 0.7 eV on average, and was usually too wide."}, "notes": ["Whether the gap is direct is judged in the zone of the magnetic cell, which is twice as large as the crystal's primitive cell and folds its bands.", "HSE06 can open a false gap in a magnetic chalcogenide, pnictide or intermetallic compound of V, Cr, Fe, Co or Ni that is really a metal, or make a real gap far too wide: in one of our tests three times the measured one.", "Excitations within a partly filled d shell can absorb light far below this gap.", "The remaining notes are on the crystal's structure and ground state.", "r²SCAN+rVV10 can choose the wrong magnetic order, or give one to a crystal that really has none."], "values": {"band_gap_eV": 2.95, "gap_type": "indirect, but nearly direct", "least_direct_gap_eV": 2.97}, "structure": {"cell": {"a": 7.36, "b": 12.17, "c": 5.773, "beta": 112.72}, "sites": [["Cs", "2a", 0, 0, 0], ["Cs", "2b", 0, 0.2905, 0.5], ["Fe", "2a", 0, 0.6426, 0], ["Ga", "2b", 0, 0.6484, 0.5], ["S", "4c", 0.1843, 0.5433, 0.3452], ["S", "4c", 0.1847, 0.7475, 0.8454]], "relaxed_in": "r²SCAN+rVV10", "starting_structure": "a calculated one from the Alexandria database"}, "ground_state": {"method": "r²SCAN+rVV10", "program": "dft", "energy_above_hull_meV_per_atom": 60, "band_gap_eV": 1.63, "magnetic_order": "antiferromagnetic"}, "run_times": {"this_property": ["HSE06 single point with band energies (16 atoms, 18 k-points, bands at 8 k-points, spin-polarised): 88 s on 16 vCPUs (Intel Xeon)."]}}